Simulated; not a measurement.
{"formula": "Hf2TiPt9", "space_group": "P4/mmm", "property": "Bader charges", "method": {"name": "r²SCAN, with Bader's analysis of the density", "program": "our DFT code", "known_error": "In our tests on over 100 crystals, our DFT code's and VASP's mean charges of an element differed by 0.01 e in the median, and by about 0.3 e at most, in perchlorates, where our DFT code's match a calculation with all the electrons."}, "notes": ["Sites are numbered by element in the order of the structure's list, and are given only where an element's atoms differ by 0.05 e or more.", "A Bader charge is not an oxidation state: in a salt it's usually smaller, and in an alloy it also counts how the atoms share the space.", "Our own script averages the atoms' charges, and gives any maximum of the density on a bond between two like atoms of a non-metal or metalloid to those atoms.", "Electrons between the atoms, as in an electride, count as an atom's unless the density has a maximum there.", "The values leave out spin–orbit coupling."], "values": {"mean_charges_e": {"Hf": 2.01, "Ti": 1.7, "Pt": -0.64}, "charges_of_unlike_sites_e": {"Pt1": -0.55, "Pt2": -0.66, "Pt3": -0.68, "Pt4": -0.62}, "mean_basin_volumes_Å3": {"Hf": 11.3, "Ti": 8.9, "Pt": 17.5}}, "structure": {"cell": {"a": 3.979, "c": 11.937}, "sites": [["Hf", "2g", 0, 0, 0.3307], ["Ti", "1a", 0, 0, 0], ["Pt", "1c", 0.5, 0.5, 0], ["Pt", "2e", 0, 0.5, 0.5], ["Pt", "2h", 0.5, 0.5, 0.331], ["Pt", "4i", 0, 0.5, 0.1615]], "relaxed_in": "r²SCAN", "starting_structure": "a calculated one from the Alexandria database"}, "ground_state": {"method": "r²SCAN", "program": "our DFT code", "energy_above_hull_meV_per_atom": 8, "magnetic_order": "none"}, "run_times": {"this_property": ["Our DFT code, r²SCAN single point with Bader charges (12 atoms, 486 k-points): 45 s on 4 vCPUs (AMD EPYC)."]}}